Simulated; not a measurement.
{"formula": "La2Au3GaGe4", "space_group": "P-4m2", "property": "barrier to an atom's migration", "of": {"atom": "Ge", "mechanism": "vacancy", "path": "the easiest"}, "method": {"name": "a search for hops in the learned potential PET-MAD, which gave no path to be calculated in r²SCAN", "program": "UPET 0.3.1 and ASE 3.30", "known_error": "For vacancies in eight pure metals in our tests, plain r²SCAN missed measured barriers by 0.12 eV on average."}, "notes": ["Within one search, any second potential only recalculates the energies, with no atom moved, and its figures aren't given here.", "The values leave out spin–orbit coupling."], "caution": "Some of these results are doubtful; see the notes after them.", "structure": {"cell": {"a": 4.538, "c": 10.223}, "sites": [["La", "2g", 0, 0.5, 0.2526], ["Au", "1a", 0, 0, 0], ["Au", "2g", 0, 0.5, 0.6256], ["Ga", "1b", 0.5, 0.5, 0], ["Ge", "1c", 0.5, 0.5, 0.5], ["Ge", "1d", 0, 0, 0.5], ["Ge", "2g", 0, 0.5, 0.8703]], "relaxed_in": "r²SCAN", "starting_structure": "a calculated one from the Alexandria database"}, "values": {"barrier_eV": null}, "ground_state": {"method": "r²SCAN", "program": "dft", "energy_above_hull_meV_per_atom": 50, "magnetic_order": "none"}, "notes_on_the_results": {"notes": ["No barrier is given, since in the learned potential PET-MAD an atom of Ga leaves its own site and fills the vacancy, which is then no longer one of Ge.", "The search ran in the learned potential PET-MAD, in a supercell of 80 atoms that repeats every 12.8 Å, with the crystal's lattice held. The vacancy and its saddles were then relaxed again in a cell of 320 atoms (18.1 Å), whose energies are given.", "In PET-MAD the perfect supercell is slightly unstable: relaxed from small random shifts, its atoms end up to 0.14 Å from their sites, and its energy falls by 0.4 meV per atom, or 0.03 eV in all. The hops are those of the distorted supercell, with one of each kind standing for the rest.", "The vacancy is lowest at Ge3 (1 atom of Ga has moved 2.6 Å). It is 0.37 eV higher at Ge2 and 0.38 eV higher at Ge1.", "Energies are counted from the vacancy's lowest form. The vacancy's lowest hops are one from Ge2 to Ge1, of 3.21 Å along ⟨110⟩, with its saddle at 1.40 eV; one from Ge3 to Ge1, of 4.41 Å in the ac plane, at 1.87 eV; one from Ge3 to Ge2, of 4.41 Å in the bc plane, at 1.91 eV; one from Ge2 to Ge2, of 4.54 Å along a, at 2.62 eV; one from Ge1 to Ge1, of 4.54 Å along a, at 2.70 eV. Of 8 candidate hops, 6 were followed to a saddle, and 1 of those proved to be several hops in a row.", "As the potential relaxes them, without DFT, the hops that it followed to a saddle cross the crystal in the ab plane at 1.40 eV, which fails a check and may be far off. That figure doesn't count as a value. Every barrier, place, length and energy here, but the perfect crystal's, comes from structures that the learned potential relaxed and DFT didn't."]}, "run_times": {"this_property": ["The learned potential PET-MAD, relaxations and nudged elastic bands for a vacancy's hops, then single points of the smaller cell in PET-OMat (79 atoms, at least 6 paths, minima and saddles relaxed again with 319 atoms): 15 min on 16 vCPUs (AMD EPYC)."]}}